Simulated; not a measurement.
{"formula": "Si", "space_group": "Ia-3", "property": "optical response and colour of a metal", "method": {"name": "r²SCAN", "program": "dft", "known_error": "In our tests on 21 metals, its reflectance near 633 nm missed the measured one by 4 percentage points in the median, but by 19 to 28 in copper, TiN and AuAl₂, and in an earlier test by 38 in VN."}, "notes": ["The spectrum is that of independent particles, without local fields or spin–orbit coupling. The free electrons' damping isn't calculated, but taken as 0.1 eV. The transitions between bands are smeared by 0.1 eV, and their lifetimes, which would smooth peaks and dips, are left out.", "A reflectance is a flat surface's at normal incidence, and the colour is that of its mirror reflection in daylight. They and ε are means over polarisations. The film is free-standing and has that mean ε, and the sunlight is AM1.5G. The sphere is far smaller than the wavelength, and a value for a range is a mean over photon energy."], "caution": "Some of these results are doubtful; see the notes after them.", "structure": {"cell": {"a": 6.647}, "sites": [["Si", "16c", 0.1007, 0.1007, 0.1007]], "relaxed_in": "r²SCAN", "starting_structure": "a calculated one from the Materials Project"}, "values": {"unscreened_plasma_energy_of_free_electrons_eV": null, "lowest_plasmon_eV": null, "interband_onset_eV": null, "reflectance_percent": {"450 nm": 55, "550 nm": 48, "633 nm": 45, "650 nm": 44}, "permittivity_at_633_nm": {"ε1": 25, "ε2": 4.3}, "interband_ε2": {"0.5 eV": 4.2, "0.75 eV": 1.9, "1 eV": 1.8, "1.25 eV": 2.1, "1.5 eV": 2.3, "2 eV": 4.3, "3 eV": 40, "5 eV": 13}, "colour_CIELAB": {"L*": 75, "a*": -1, "b*": -7, "C*": 7}, "sunlight_absorbed_by_an_opaque_piece_percent": 55, "daylight_through_a_10_nm_film_percent": 25, "absorption_of_a_small_sphere_in_water_um2_per_um3": {"400 to 700 nm": 2.5, "700 to 1350 nm": 0.59}, "mean_interband_ε2_from_800_to_2500_nm": 2.1}, "ground_state": {"method": "r²SCAN", "program": "dft", "energy_above_hull_meV_per_atom": 186, "magnetic_order": "none"}, "notes_on_the_results": {"notes": ["In this method it is a semimetal, whose few free carriers depend on how the Fermi level is smeared. Their plasma energy comes out about 0.7 eV, which is too rough to count as a value, and the plasmon gets none either.", "Up to 8 eV, the mean ε₂ of the transitions between bands has a local peak of 42 at 3.1 eV. It is already over 1 at 0.3 eV, the lowest energy that is looked at, so no onset is given.", "The absorption of a small sphere of it in water has no strong, clear peak between 0.5 and 5 eV, but rises to 31 μm² per μm³ by 5 eV. The sphere's plasmon needs ε₁ near −3.5 and a small ε₂.", "The remaining notes are on the crystal's structure and ground state.", "Another structure of this formula, a measured one (COD 4104917) in space group Fd-3m, lies 186 meV per atom below the crystal.", "The ground state's bands, in r²SCAN, touch or overlap only slightly, and that functional can close a real gap."]}, "run_times": {"this_property": ["r²SCAN single point with independent-particle optics (8 atoms, 8×8×8 k-mesh, 44 empty bands): 2.1 min on 4 vCPUs (AMD EPYC)."]}}